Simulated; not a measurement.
{"formula": "Hf4BiAsP2", "space_group": "P-6m2", "property": "phonon-limited electrical resistivity", "method": {"name": "Harmonic phonons and their coupling to the electrons by linear response in PBEsol, with spin–orbit coupling, and then the Boltzmann equation, whose result our own script scales to the converged plasma energy", "program": "dft", "known_error": "In our tests on 16 heavy metals it gave 0.6 to 1.3 times the measured resistivities, and typically 0.85 times."}, "notes": ["Bi and As are ordered here on sites with like surroundings, over which a real sample may mix them at random. The resistivity is the ordered model's. Scattering by disorder is left out, and can far outweigh the phonons', so the disordered alloy's may be many times higher.", "The mesh of phonons stands for a supercell 11 Å wide. The electrons' smearing of 0.4 eV, with which the phonons were calculated, can hide a weak charge-density wave. For the sums over the Fermi surface, the phonons and their coupling were interpolated onto a much denser mesh.", "The resistivity that is given without an axis is the inverse of the conductivity's mean over directions, the mean free path is a mean too, and the plasma energy a root mean square.", "In our tests on 19 superconductors, which were without spin–orbit coupling, λ in PBEsol missed the value inferred from experiment by a factor of 1.4 on average.", "It's in PBEsol since we don't run r²SCAN's linear response with spin–orbit coupling."], "caution": "Some of these results are doubtful; see the notes after them.", "values": {"resistivity_300K_microohm_cm": 43, "resistivity_by_axis_300K_microohm_cm": {"a": 35, "c": 76}, "resistivity_rise_300K_percent_per_K": 0.37, "resistivity_77K_microohm_cm": 7.2, "resistivity_of_8nm_wire_along_best_of_three_axes_300K_microohm_cm": 78, "current_weighted_mean_free_path_300K_nm": 15, "drude_lifetime_300K_fs": 27, "electronic_thermal_conductivity_by_wiedemann_franz_300K_W_per_m_K": 17, "plasma_energy_eV": 2.1, "plasma_energy_by_axis_eV": {"a": 2.3, "c": 1.5}, "root_mean_square_fermi_speed_1e6_m_per_s": 0.38, "states_of_both_spins_at_fermi_level_per_eV_per_atom": 0.23, "electron_phonon_coupling_lambda": 0.16, "transport_electron_phonon_coupling": 0.17, "phonon_energy_below_which_half_of_the_transport_coupling_lies_meV": 14, "phonon_energy_below_which_half_of_the_resistivity_at_77K_lies_meV": 13}, "structure": {"cell": {"a": 3.767, "c": 12.985}, "sites": [["Hf", "2g", 0, 0, 0.3678], ["Hf", "2h", "1/3", "2/3", 0.1584], ["Bi", "1a", 0, 0, 0], ["As", "1d", "1/3", "2/3", 0.5], ["P", "2i", "2/3", "1/3", 0.2612]], "relaxed_in": "r²SCAN", "starting_structure": "a calculated one from the Open Quantum Materials Database"}, "ground_state": {"method": "r²SCAN", "program": "dft", "energy_above_hull_meV_per_atom": 6, "magnetic_order": "none"}, "notes_on_the_results": {"notes": ["The values aren't for the structure given, but for the one to which it relaxes again in PBEsol without spin–orbit coupling, where its volume is 2.4% smaller.", "In μΩ cm, the resistivity is 1207 times the transport coupling, λ_tr, over the square of the plasma energy in eV, times 0.95 for how fully 300 K excites the phonons, and times 0.93 for the rest: the current favours the states that scatter least, and the bands change within kT of the Fermi level. The rise with temperature and the value at 77 K are by Ziman's formula, which at 77 K lay 10 to 80% above the full Boltzmann equation in our tests.", "The wire is a square one along a, the best of three directions at right angles, whose walls scatter every electron diffusely. Wires in other directions may differ: in our two tests on cubic metals, they gave up to 7% more in NiAl, and about twice as much in ReO₃.", "The mean free path isn't scaled to the converged plasma energy, and its convergence with the mesh for the Fermi surface wasn't checked. With an eighth of the points on the mesh for the Fermi surface, the resistivity comes out 1% higher, and the wire's differs by 1%. The full mesh's density of states is within 3% of the converged one. The phonons' own mesh wasn't refined. The phonons were calculated directly at none of the wavevectors that would double the primitive cell, so an instability there could be missed."]}, "run_times": {"this_property": ["PBEsol single point, 2 runs (8 atoms): 9 s (72 k-points) and 23 s (676 k-points) on 4 vCPUs (Intel Xeon).", "PBEsol relaxation (8 atoms, 300 k-points, 5 steps): 26 s on 4 vCPUs (Intel Xeon).", "PBEsol+SOC DFPT electron–phonon coupling with its ground state, Boltzmann resistivity and Eliashberg equations (8 atoms, 243 k-points, 9-point q-mesh, 4,608-point fine k- and q-mesh): 88 min on 60 vCPUs (Intel Xeon).", "Together these used 88 vCPU-hours."]}}